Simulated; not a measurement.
{"formula": "Rb3NpO4(OH)2·3H2O", "space_group": "C2/c", "property": "large polarons", "method": {"name": "r²SCAN, by Fröhlich's model and Feynman's solution of it, from the band masses, the Born charges and the vibrations at Γ", "program": "dft", "known_error": "In our tests on six simple semiconductors and halides, the electrons' coupling lay within 20% of the value that follows from measurements in five (listed by Devreese, arXiv:cond-mat/0004497) and was half of it in CuCl (whose measured phonon we took from memory), and holes, edges of d or f bands and compounds of Pb, Bi or Po weren't tested."}, "notes": ["Spin–orbit coupling is left out. Where an edge is made of the levels of Np, other than s levels, it can change that carrier's mass severalfold, and the other values change with the mass.", "Masses are in electron masses, at the polar phonons' energy from each band edge, and α is the Fröhlich coupling. The model leaves out short-range forces, which can trap a carrier whatever its α.", "Here k is in the reciprocal vectors of the cell that is given.", "The remaining notes are on the crystal's structure and ground state.", "Where empty 5f levels set the gap, that in r²SCAN can be far narrower than a hybrid functional's, and we haven't tested it against measurement.", "With spin–orbit coupling a gap in r²SCAN is usually too narrow, so it needn't be nearer the real one than the gap without."], "caution": "Some of these results are doubtful; see the notes after them.", "values": {"electron_frohlich_coupling": null, "electron_polaron_binding_meV": null, "electron_polaron_mass_m_e": null, "hole_frohlich_coupling": null, "hole_polaron_binding_meV": null, "hole_polaron_mass_m_e": null, "mean_longitudinal_polar_phonon_meV": 36}, "structure": {"cell": {"a": 12.204, "b": 11.001, "c": 7.824, "beta": 92.11}, "sites": [["Rb", "4e", 0, 0.0612, 0.25], ["Rb", "8f", 0.2, 0.4081, 0.4575], ["Np", "4c", 0.25, 0.25, 0], ["O", "4e", 0, 0.5126, 0.25], ["O", "8f", 0.0744, 0.3458, 0.9959], ["O", "8f", 0.0766, 0.1764, 0.5715], ["O", "8f", 0.1872, 0.117, 0.876], ["O", "8f", 0.2211, 0.1745, 0.2079], ["H", "8f", 0.0179, 0.2388, 0.5568], ["H", "8f", 0.0299, 0.4313, 0.842], ["H", "8f", 0.0561, 0.3896, 0.0987], ["H", "8f", 0.1028, 0.1764, 0.6909]], "relaxed_in": "r²SCAN", "starting_structure": "a calculated one from the Materials Project"}, "ground_state": {"method": "r²SCAN", "program": "dft", "energy_above_hull_meV_per_atom": 0, "magnetic_order": "none"}, "notes_on_the_results": {"notes": ["ε∞ is 2.62 and ε₀ is 7.30, and 1/ε∞ − 1/ε₀, as a mean over directions, is 0.245. The longitudinal polar modes that screen most lie between 12 and 99 meV. One mean stands for them only roughly.", "Electrons, at the zone-boundary point k = (1, 0, 0): their bands are flat in some direction, so they have no mass, and the model doesn't apply.", "Holes, at the zone-boundary point k = (0.5, 0.5, −0.5): the conductivity mass is 8.6, and α uses ⟨√m⟩² = 12. Summed over the polar modes, α is 18.58, and with a mean phonon of 35 meV the length √(ħ/2mω) is 3.1 Å. The polaron is bound by 1390 meV, and its mass is 33000. With the band's anisotropy, the coupling is taken to add to the polaron's mass as α = 21.48 would in a round band. By direction and band, the masses run from about 5.0 to 28 or more, so one mass stands for them only roughly. The polaron's binding and mass are unsure, since so strongly coupled a carrier may well trap itself and hop, which a large polaron's model doesn't describe. None of these numbers for the holes counts as a value, since in r²SCAN another valley at the zone-boundary point k = (1, 0, 0), or a flat stretch of the band, lies within 0.05 eV of their edge, and the model leaves that out."]}, "run_times": {"this_property": ["r²SCAN DFPT Γ-point phonons, permittivity and Born charges with their ground state (42 atoms, 30 k-points, 60-point k-mesh for the field's response in a reduced basis): 50 min on 16 vCPUs (Intel Xeon).", "r²SCAN single point with band energies, 4 runs (42 atoms, 16 k-points): from 10 s (bands at 5 k-points) to 88 s (bands at 189 k-points) on 16 vCPUs, summing to 2.5 min.", "Together these used 14 vCPU-hours."]}}